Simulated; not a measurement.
{"formula": "ScNbO4", "space_group": "C2/m", "property": "phonon spectrum", "method": {"name": "harmonic phonons by finite displacements in r²SCAN", "program": "The DFT code for the forces and phonopy 4.13 for the interpolation, with our own scripts for the force constants and sums", "known_error": "In our tests of r²SCAN on insulators without moments, the highest optical frequency at Γ, without any longitudinal shift, was typically 1.3% from the measured one (91 crystals) and the entropy at 298 K 1.2% (62), with nine in ten within about 6 and 4%, but one soft polar mode was 30% too low."}, "notes": ["The force constants are from frozen waves at 12 distinct wavevectors, on a superlattice that is at least 13 Å across.", "The LO–TO splitting is from Born charges and ε∞ found by perturbation theory with r²SCAN.", "The optical frequencies at Γ are without the shift of the longitudinal modes.", "The sums over the modes are given whether or not the crystal survives to each temperature, and leave out anharmonicity and thermal expansion.", "An instability between the calculated wavevectors could be missed, as could a weak one to a uniform strain.", "The Debye temperature is that of a Debye spectrum with the same mean frequency, and can lie far from the usual one, which rests on the sound waves.", "Wavevectors q are in the reciprocal axes of the conventional cell.", "The remaining notes are on the crystal's structure and ground state.", "In a wide-gap oxide of Ti, V, Nb, Ta, Mo or W, the gap in r²SCAN is typically 0 to 15% below the measured edge of absorption, by our tests."], "caution": "Some of these results are doubtful; see the notes after them.", "structure": {"cell": {"a": 12.87, "b": 3.901, "c": 6.855, "beta": 107.11}, "sites": [["Sc", "4i", 0.1982, 0, 0.3022], ["Nb", "4i", 0.1015, 0, 0.7195], ["O", "4i", 0.0517, 0, 0.3658], ["O", "4i", 0.1358, 0, 0.9945], ["O", "4i", 0.25, 0, 0.6445], ["O", "4i", 0.3698, 0, 0.3013]], "relaxed_in": "r²SCAN", "starting_structure": "a calculated one from the Open Quantum Materials Database"}, "values": {"has_imaginary_modes": false, "highest_frequency_cm-1": 997, "optical_frequencies_at_gamma_cm-1": [83, 128, 143, 161, 182, 195, 195, 214, 226, 242, 249, 252, 273, 287, 320, 322, 338, 346, 372, 390, 428, 437, 452, 457, 464, 478, 498, 596, 625, 712, 745, 860, 864], "highest_longitudinal_frequency_at_gamma_cm-1": 997, "frequencies_at_zone_boundary_cm-1": {"q = (0, 0, 1/2)": [45, 54, 82, 124, 129, 157, 163, 170, 185, 200, 207, 210, 235, 256, 258, 276, 282, 320, 327, 335, 347, 409, 418, 435, 451, 464, 471, 480, 484, 516, 598, 624, 719, 749, 867, 993], "q = (1, 0, 0)": [60, 82, 91, 111, 141, 164, 167, 210, 210, 212, 226, 228, 237, 250, 264, 264, 286, 296, 301, 319, 331, 332, 420, 440, 449, 460, 461, 468, 523, 595, 595, 626, 708, 839, 880, 899], "q = (1, 0, 1/2)": [71, 79, 116, 124, 147, 153, 160, 186, 193, 213, 229, 232, 234, 258, 263, 264, 277, 287, 305, 333, 363, 394, 416, 424, 448, 454, 455, 468, 524, 558, 596, 625, 686, 794, 884, 951], "q = (1/2, 1/2, 0)": [115, 125, 131, 133, 148, 172, 196, 197, 207, 209, 265, 288, 289, 304, 315, 319, 346, 348, 360, 364, 376, 380, 387, 395, 406, 431, 443, 454, 613, 625, 645, 705, 749, 788, 875, 890], "q = (1/2, 1/2, 1/2)": [128, 133, 135, 160, 161, 167, 170, 201, 201, 220, 264, 277, 285, 302, 320, 331, 339, 348, 360, 366, 376, 387, 396, 397, 405, 431, 435, 450, 609, 629, 659, 666, 742, 784, 899, 905]}, "dispersion_cm-1": {"(ζ, 0, 0)": {"ζ = 0": [0, 0, 0, 83, 128, 143, 161, 182, 195, 201, 214, 226, 242, 249, 262, 273, 297, 322, 329, 344, 346, 383, 390, 437, 452, 457, 463, 464, 498, 583, 596, 625, 712, 860, 863, 892], "ζ = 1/2*": [28, 50, 79, 98, 130, 142, 176, 191, 200, 209, 212, 226, 236, 249, 264, 268, 295, 311, 322, 325, 335, 358, 409, 443, 448, 457, 463, 469, 509, 590, 594, 626, 710, 846, 877, 894], "ζ = 1": [60, 82, 91, 111, 141, 164, 167, 210, 210, 212, 226, 228, 237, 250, 264, 264, 286, 296, 301, 319, 331, 332, 420, 440, 449, 460, 461, 468, 523, 595, 595, 626, 708, 839, 880, 899]}, "(0, ζ, 0)": {"ζ = 0": [0, 0, 0, 83, 128, 161, 180, 182, 195, 195, 214, 239, 242, 252, 273, 287, 291, 320, 322, 338, 346, 372, 390, 428, 437, 457, 464, 478, 498, 593, 625, 712, 745, 812, 860, 864], "ζ = 1/2*": [117, 125, 128, 138, 148, 171, 183, 201, 207, 212, 264, 290, 292, 304, 317, 326, 332, 360, 361, 367, 370, 381, 384, 396, 398, 434, 445, 453, 613, 625, 645, 705, 749, 788, 876, 890], "ζ = 1": [60, 82, 91, 111, 141, 164, 167, 210, 210, 212, 226, 228, 237, 250, 264, 264, 286, 296, 301, 319, 331, 332, 420, 440, 449, 460, 461, 468, 523, 595, 595, 626, 708, 839, 880, 899]}, "(0, 0, ζ)": {"ζ = 0": [0, 0, 0, 83, 128, 143, 161, 182, 195, 195, 214, 226, 242, 249, 263, 273, 298, 322, 324, 346, 351, 390, 425, 437, 452, 457, 464, 475, 498, 523, 596, 625, 712, 774, 860, 997], "ζ = 1/4*": [31, 35, 83, 103, 128, 148, 148, 174, 194, 199, 205, 214, 251, 254, 256, 272, 293, 323, 325, 338, 351, 398, 418, 441, 452, 463, 464, 478, 489, 521, 597, 625, 716, 760, 864, 995], "ζ = 1/2": [45, 54, 82, 124, 129, 157, 163, 170, 185, 200, 207, 210, 235, 256, 258, 276, 282, 320, 327, 335, 347, 409, 418, 435, 451, 464, 471, 480, 484, 516, 598, 624, 719, 749, 867, 993]}}, "density_of_states": {"bin_width_cm-1": 50, "percent_of_modes": [0, 2, 9, 11, 9, 10, 12, 10, 8, 6, 1, 2, 5, 2, 3, 2, 1, 3, 2, 0]}, "mean_frequency_cm-1": 378, "mean_frequency_by_element_cm-1": {"Sc": 293, "Nb": 263, "O": 428}, "debye_temperature_of_the_mean_frequency_K": 726, "widest_gap_cm-1": 0, "zero_point_energy_meV_per_atom": 70.4, "vibrational_free_energy_meV_per_atom": {"50 K": 70, "100 K": 69, "200 K": 61, "298 K": 47, "600 K": -35, "1000 K": -197}, "vibrational_entropy_J_per_K_mol_atoms": {"50 K": 0.8, "100 K": 3.7, "200 K": 11.2, "298 K": 17.9, "600 K": 32.7, "1000 K": 44.8}, "isochoric_heat_capacity_J_per_K_mol_atoms": {"50 K": 2.0, "100 K": 7.1, "200 K": 14.7, "298 K": 18.7, "600 K": 22.9, "1000 K": 24.2}, "isochoric_specific_heat_at_298_K_J_per_g_K": 0.556, "mean_on_site_force_constant_N_per_m": {"Sc": 265, "Nb": 550, "O": 222}, "rms_displacement_along_one_axis_at_298_K_Å": null, "rms_displacement_along_one_axis_at_0_K_Å": null, "rms_displacement_by_axis_at_298_K_Å": null}, "ground_state": {"method": "r²SCAN", "program": "dft", "energy_above_hull_meV_per_atom": 21, "magnetic_order": "none"}, "notes_on_the_results": {"notes": ["No mode is imaginary at the wavevectors that were calculated. Between them the interpolation dips to 6i cm⁻¹ in a few modes, which is probably its own error.", "The zone's boundary is listed only where a wave doubles the cell. The softest mode there has 59% of its kinetic energy on Nb, 24% on O and 17% on Sc, and moves the atoms mostly along b. Nb moves furthest.", "The spectrum has no gap wider than 6 cm⁻¹.", "The displacements are unsettled and may be far off, and the sums at 50 to 200 K are less sure than the rest, since they rest on the longest waves, which the interpolation makes too soft.", "The dispersion's lines are in the reciprocal axes of the conventional cell, and run from Γ up to the wave that doubles the primitive cell. A point with * is interpolated, which is least sure for the lowest branches, and can make a real mode imaginary. At ζ = 0 the longitudinal modes have their shift for that direction. Here the interpolation may well make the lowest modes too soft.", "The remaining notes are on the crystal's structure and ground state.", "The crystal lies 21 meV per atom above another structure of this formula, one from the Materials Project in space group P2/c."]}, "run_times": {"this_property": ["r²SCAN single point, 97 runs: from 11 s (12 atoms, 72 k-points) to 47 s (24 atoms, 36 k-points) on 4 vCPUs (AMD EPYC), summing to 55 min.", "r²SCAN single point, 81 runs: from 10 s (36 atoms, 24 k-points) to 1.7 min (72 atoms, 12 k-points) on 16 vCPUs, summing to 51 min.", "r²SCAN DFPT permittivity and Born charges with their ground state (12 atoms, 72 k-points, further k-points of its own for the field's response): 11 s on 16 vCPUs (AMD EPYC).", "phonopy, phonon spectrum and thermal properties from given force constants (12 atoms): 18 s on 4 vCPUs (Intel Xeon).", "phonopy, phonon density of states from given force constants (12 atoms): 8 s on 4 vCPUs (Intel Xeon).", "phonopy, phonon dispersion from given force constants (12 atoms): 1 s on 4 vCPUs (Intel Xeon).", "Together these used 17 vCPU-hours."]}}